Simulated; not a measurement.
{"formula": "CaPd3Sn2", "space_group": "Pnma", "property": "electric field gradients and quadrupole couplings", "method": {"name": "r²SCAN", "program": "our DFT code", "known_error": "In our tests on 74 crystals, 83 quadrupole couplings of various elements lay typically 10% from the measured ones, and within 25% four times in five, though small ones can be far off."}, "notes": ["The gradients are for atoms at rest. Vzz is the tensor's principal value of largest size. A coupling is the size of eQVzz/h, for the isotope's tabulated quadrupole moment Q (Stone, IAEA, INDC(NDS)-0833, 2021). A site's number counts its element's sites in the structure's order.", "Spin–orbit coupling is left out, which can move the gradients at and beside Sn. In our tests it moved some heavy elements' by next to nothing, and Bi's in Bi₂Se₃ by over half."], "caution": "Some of these results are doubtful; see the notes after them.", "structure": {"cell": {"a": 9.815, "b": 4.718, "c": 10.135}, "sites": [["Ca", "4c", 0.2354, 0.25, 0.068], ["Pd", "4c", 0.1045, 0.25, 0.3632], ["Pd", "4c", 0.2495, 0.25, 0.7723], ["Pd", "4c", 0.483, 0.25, 0.5979], ["Sn", "4c", 0.0188, 0.25, 0.6265], ["Sn", "4c", 0.3843, 0.25, 0.3528]], "relaxed_in": "r²SCAN", "starting_structure": "a guess, made by putting other elements into another crystal's structure, and relaxing or resizing it with learned potentials"}, "values": {"sites": {"Ca": {"Vzz_1e21_V_per_m2": -1.24, "asymmetry": 0.39, "Vzz_axis": "at 43° to its shortest bond (to Pd)", "isotope": "43Ca", "quadrupole_coupling_size_MHz": 1.22, "highest_NQR_line_MHz": 0.258}, "Pd1": {"Vzz_1e21_V_per_m2": 5.06, "asymmetry": 0.42, "isotope": "105Pd", "quadrupole_coupling_size_MHz": 80.7, "highest_NQR_line_MHz": 23.4}, "Pd2": {"Vzz_1e21_V_per_m2": 5.87, "asymmetry": 0.27, "isotope": "105Pd", "quadrupole_coupling_size_MHz": 93.7, "highest_NQR_line_MHz": 27.7}, "Pd3": {"Vzz_1e21_V_per_m2": -1.27, "asymmetry": 0.82, "isotope": "105Pd", "quadrupole_coupling_size_MHz": 20.2, "highest_NQR_line_MHz": 5.51}, "Sn1": {"Vzz_1e21_V_per_m2": -12.8, "asymmetry": 0.63}, "Sn2": {"Vzz_1e21_V_per_m2": 14.2, "asymmetry": 0.6}}}, "ground_state": {"method": "r²SCAN", "program": "our DFT code", "energy_above_hull_meV_per_atom": 0, "magnetic_order": "none"}, "notes_on_the_results": {"notes": ["The gradient at Pd1, Pd2 and Pd3 is what is left of large parts that cancel. In our repeats of gradients over 0.3 × 10²¹ V/m² that passed our other checks, our DFT code's and VASP's sizes differed by over a quarter at 3 of 36 sites of Pd and 12 of 55 of Pt.", "At Pd1, Pd2, Pd3, Sn1 and Sn2, a coarser mesh of k-points may change the gradient by up to a quarter, or by 0.04 × 10²¹ V/m² where it is small.", "Where the asymmetry is near 1, Vzz's sign and axis say little.", "The remaining notes are on the crystal's structure and ground state.", "Learned potentials relaxed some other structures of this formula and put them higher, and DFT didn't calculate them, so one may still be lower."]}, "run_times": {"this_property": ["Our DFT code, r²SCAN single point with electric field gradients, 2 runs (24 atoms): 14 s (192 k-points) and 88 s (400 k-points) on 16 vCPUs."]}}